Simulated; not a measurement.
{"formula": "La2Pd3ZnAl4", "space_group": "P-4m2", "property": "plasma frequency and Fermi velocity", "method": {"name": "r²SCAN", "program": "The DFT code and BoltzTraP2 26.3.1", "known_error": "In our tests on 28 metals, its plasma frequencies missed the measured ones by 13% in the median and were mostly too high, most of all in the magnets Fe and FeSn, at 1.7 and 2.6 times the measured."}, "notes": ["BoltzTraP2 interpolated the bands from 1672 irreducible k-points. The sums over the Fermi surface are at 300 K, without spin–orbit coupling. The plasma frequency is Drude's, unscreened. All electrons are taken to have one mean free path λ, which isn't calculated. Correlations that make electrons heavier are left out."], "values": {"plasma_frequency_eV": 4.11, "rms_fermi_velocity_1e5_m_per_s": 4.07, "resistivity_times_mean_free_path_1e-16_ohm_m2": 13.1, "lowest_plasma_frequency_eV": 3.16, "highest_plasma_frequency_eV": 4.51, "resistivity_times_mean_free_path_along_best_axis_1e-16_ohm_m2": 10.8, "resistivity_times_mean_free_path_along_worst_axis_1e-16_ohm_m2": 23.5}, "structure": {"cell": {"a": 4.395, "c": 10.272}, "sites": [["La", "2g", 0, 0.5, 0.246], ["Pd", "1a", 0, 0, 0], ["Pd", "2g", 0, 0.5, 0.6256], ["Zn", "1b", 0.5, 0.5, 0], ["Al", "1c", 0.5, 0.5, 0.5], ["Al", "1d", 0, 0, 0.5], ["Al", "2g", 0, 0.5, 0.8703]], "relaxed_in": "r²SCAN", "starting_structure": "a calculated one from the Alexandria database"}, "ground_state": {"method": "r²SCAN", "program": "dft", "energy_above_hull_meV_per_atom": 33, "magnetic_order": "none"}, "notes_on_the_results": {"notes": ["The plasma frequency is 4.51 eV in the ab plane and 3.16 along c, with a root mean square of 4.11. On their own k-mesh, these sums have 0.77 states per eV and atom at the Fermi level.", "The resistivity times λ is 10.8 × 10⁻¹⁶ Ω m² in the ab plane and 23.5 along c, with a harmonic mean of 13.1."]}, "run_times": {"this_property": ["r²SCAN single point with band energies (10 atoms, 256 k-points, bands at 50 k-points): 26 s on 4 vCPUs (AMD EPYC).", "r²SCAN single point with band energies, 9 runs (10 atoms, 256 k-points): from 13 s (bands at 115 k-points) to 33 s (bands at 836 k-points) on 16 vCPUs (AMD EPYC), summing to 3.4 min.", "BoltzTraP2, band interpolation and Boltzmann transport, 5 runs (10 atoms, 8 bands): from 5 s (115 irreducible k-points) to 26 s (1,672 irreducible k-points) on 4 vCPUs (AMD EPYC), summing to 51 s.", "Together these used 60 vCPU-minutes."]}}